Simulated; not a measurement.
{"formula": "HgCd2Te2Se", "space_group": "Cmc2_1", "property": "point defect", "of": {"defect": "interstitial H"}, "method": {"name": "r²SCAN+rVV10 supercell at one k-point, searched from several starting structures in PBEsol, corrected for its size, and set against HSE06's band edges", "program": "VASP 6.6.1, with our DFT code for the band edges and the permittivity, and pydefect 0.10.1 for the correction", "known_error": "Hydrogen's levels were 0.07 eV from measured ones on average in eight semiconductors; formation energies were 0.5 eV off for Schottky and Frenkel pairs, nearly all in halides, and a like calculation of neutral oxygen vacancies was 0.8 eV off."}, "notes": ["Charges from +1 to −1 were calculated, in a supercell of 48 atoms whose images lie 10.8 Å apart. There, at one mean-value k-point, away from Γ, VASP relaxed eleven defect structures with PBEsol, and then, with r²SCAN+rVV10, the best at each charge that the defect held. A relaxation stops, often at its first step in the second functional, once it is predicted to gain under 4 meV more in the first or 8 meV in the second, and that gain is counted. One that runs out of steps may have up to 50 meV left. The size correction (after Kumagai and Oba) uses a static permittivity of 12.6 to 13.7 by axis.", "H₂ is taken as no richer than at 1000 K and 1 bar, and all else is at 0 K.", "Only its likeliest places were calculated, so a lower one may have been missed. Only the nearest neighbours are listed, so longer bonds may be left out.", "The remaining notes are on the crystal's structure and ground state.", "Without spin–orbit coupling, a narrow gap in r²SCAN+rVV10 of a compound of Sb, Te, Hg or Tl can be too wide as well as too narrow.", "With spin–orbit coupling a gap in r²SCAN+rVV10 is usually too narrow, so it needn't be nearer the real one than the gap without."], "values": {"host_band_gap_eV": 1.01, "stable_charges": [1, 0], "transition_levels": [{"charges": "+1/0", "above_valence_band_eV": 1.0, "below_conduction_band_eV": 0.01, "kind": "shallow donor"}], "formation_energy_with_fermi_level_at_valence_band_top_eV": {"+1": 0.78, "0": 1.79, "-1": 2.98}, "formation_energy_with_fermi_level_in_mid_gap_eV": 1.29, "growth_for_these_energies": {"favours_the_defect": "most", "chemical_potentials_from_elements_at_0_K_eV": {"H": -0.71}, "in_equilibrium_with": ["H₂ gas at 1000 K and 1 bar"]}}, "structure": {"cell": {"a": 13.528, "b": 7.801, "c": 7.404}, "sites": [["Hg", "4a", 0, 0.1631, 0], ["Cd", "8b", 0.158, 0.3232, 0.4751], ["Te", "8b", 0.1656, 0.3336, 0.8561], ["Se", "4a", 0, 0.1575, 0.361]], "relaxed_in": "r²SCAN+rVV10", "starting_structure": "a calculated one from the Alexandria database"}, "ground_state": {"method": "r²SCAN+rVV10", "program": "our DFT code", "energy_above_hull_meV_per_atom": 35, "magnetic_order": "none"}, "notes_on_the_results": {"notes": ["Aligned by the mean electrostatic potential, HSE06's valence-band top lies 0.22 eV below r²SCAN+rVV10's, and its conduction-band bottom 0.22 eV above r²SCAN+rVV10's, whose gap is 0.57 eV with the supercell's settings. These values leave out spin–orbit coupling, which narrows the ground state's gap by 0.19 eV. Unless it is said below, a deep level stays put while those edges move, so its depth changes by that edge's shift.", "The level (+1/0) is shallow: no deeper state of its electron was found by a search that began in PBEsol, and a hydrogen-like model with a calculated band mass of 0.082 free-electron masses binds it by under 0.01 eV. No negative state was found to be stable in the gap (though the crossing (+1/−1) lies only 0.09 eV inside the conduction band).", "At a charge of +1, it has 1 Se at 1.46 Å, and one Hg atom has moved 0.8 Å away from it.", "At a charge of −1 it or the atoms near it can rearrange, but the best such structure that was found misses being stable by 0.18 eV where it comes nearest: it has 1 Hg at 1.69 Å, and one Hg atom has moved 1.7 Å towards it."]}, "run_times": {"this_property": ["Our DFT code, r²SCAN single point, 2 runs (12 atoms): 14 s (3×3×3 k-mesh) and 35 s (5×5×5 k-mesh) on 4 vCPUs (AMD EPYC).", "Our DFT code, r²SCAN single point with band energies (12 atoms, 72 k-points, bands at 76 k-points): 23 s on 16 vCPUs (AMD EPYC).", "Our DFT code, r²SCAN single point with band energies (12 atoms, 72 k-points, bands at 4 k-points): 23 s on 4 vCPUs (AMD EPYC).", "Our DFT code, HSE06 single point (12 atoms, 36 k-points): 2.3 min on 16 vCPUs (AMD EPYC).", "Our DFT code, r²SCAN single point with band energies (12 atoms, 60 k-points, bands at 4 k-points): 24 s on 4 vCPUs (AMD EPYC).", "Our DFT code, r²SCAN DFPT Γ-point phonons, permittivity and Born charges with their ground state (12 atoms, 5×5×5 k-mesh, further k-points of its own for the field's response): 3.7 min on 16 vCPUs (AMD EPYC).", "pydefect, finite-size charge corrections, 12 runs: 2 to 5 s each on 4 vCPUs (AMD EPYC), summing to 27 s.", "Its runs, timed or not, include those on the perfect crystal, and any on an element, but not those behind its hull of competing phases."]}}